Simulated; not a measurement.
{"formula": "C15H18N2O2S", "space_group": "P-1", "property": "relaxed structure and formation energy", "method": {"name": "r²SCAN+rVV10", "program": "dft", "known_error": "On molecular and organic crystals with hydrogen in our tests, none with a Hubbard U, it put 14 formation energies 0.1 eV per atom below their measured enthalpies, and made volumes 5% too small, on average. Its competing phases and elements may have used any of our builds. Put on one zero, their energies agreed within 0.13 meV per atom in nine of ten, but about one magnetic run in fifty ended in another state."}, "notes": ["The hull is built from a list of measured and predicted phases of these elements, in the same method. Most of those were relaxed by a learned potential and then loosely by DFT, which in a few left the potential's cell as it was.", "The formation energy leaves out zero-point energy, which matters with so much hydrogen, and in our tests those of compounds rich in N–H bonds lay 0.06 to 0.19 eV per atom below their measured enthalpies.", "The cohesive energy is relative to free atoms, and not to free molecules.", "An organic compound can lie far above the hull and still keep, since its bonds change only over high barriers.", "The groups are judged by their atoms' distances, and leave out bonds to metals.", "A label such as C1 counts that element's sites, in the structure's order.", "The formation energy is relative to graphite, H₂ molecules, O₂ molecules, N₂ molecules and orthorhombic S₈.", "Our list of phases has no other structure of this formula, so none was compared.", "In a crystal of molecules, the gap in r²SCAN+rVV10 was typically 35 to 45% narrower than by G₀W₀ in our tests."], "structure": {"cell": {"a": 7.245, "b": 9.206, "c": 11.968, "alpha": 73.05, "beta": 88.93, "gamma": 69.37}, "sites": [["C", "2i", 0.011, 0.2736, 0.3283], ["C", "2i", 0.0105, 0.8862, 0.1474], ["C", "2i", 0.1231, 0.9816, 0.1666], ["C", "2i", 0.1313, 0.1885, 0.2465], ["C", "2i", 0.1338, 0.7216, 0.1373], ["C", "2i", 0.1491, 0.6174, 0.3609], ["C", "2i", 0.18, 0.3034, 0.912], ["C", "2i", 0.1889, 0.072, 0.8512], ["C", "2i", 0.2244, 0.5968, 0.2563], ["C", "2i", 0.2354, 0.5015, 0.4679], ["C", "2i", 0.3331, 0.9211, 0.8324], ["C", "2i", 0.3872, 0.4564, 0.2614], ["C", "2i", 0.3987, 0.3616, 0.4735], ["C", "2i", 0.4728, 0.341, 0.3685], ["C", "2i", 0.4898, 0.2368, 0.5891], ["H", "2i", -0.0038, 0.1851, 0.4084], ["H", "2i", 0.0232, 0.7259, 0.3595], ["H", "2i", 0.0845, 0.3464, 0.3524], ["H", "2i", 0.0851, 0.5753, 0.0397], ["H", "2i", 0.1365, 0.6458, 0.714], ["H", "2i", 0.1451, 0.274, 0.1644], ["H", "2i", 0.1762, 0.5203, 0.5485], ["H", "2i", 0.2556, 0.731, 0.0838], ["H", "2i", 0.2801, 0.1073, 0.2861], ["H", "2i", 0.2954, 0.8151, 0.8756], ["H", "2i", 0.3299, 0.9329, 0.7388], ["H", "2i", 0.4244, 0.1446, 0.868], ["H", "2i", 0.3549, 0.8335, 0.4151], ["H", "2i", 0.4123, 0.1509, 0.6155], ["H", "2i", 0.4485, 0.4385, 0.181], ["H", "2i", 0.3982, 0.7659, 0.6289], ["H", "2i", 0.4825, 0.9001, 0.8646], ["H", "2i", 0.482, 0.2934, 0.6583], ["O", "2i", 0.0272, 0.0922, 0.2199], ["O", "2i", 0.2938, 0.9584, 0.1413], ["N", "2i", 0.0117, 0.6654, 0.0762], ["N", "2i", 0.2748, 0.1773, 0.8685], ["S", "2i", 0.3068, 0.4057, 0.9513]], "relaxed_in": "r²SCAN+rVV10", "before_relaxation": {"source": "a measured one from the Crystallography Open Database", "space_group": "P-1", "cell": {"a": 7.355, "b": 9.465, "c": 12.207, "alpha": 74.22, "beta": 88.67, "gamma": 69.84}, "sites": [["C", "2i", 0.0122, 0.2607, 0.3226], ["C", "2i", 0.0123, 0.8759, 0.1515], ["C", "2i", 0.1265, 0.9684, 0.171], ["C", "2i", 0.1315, 0.1742, 0.2479], ["C", "2i", 0.1338, 0.7157, 0.1407], ["C", "2i", 0.1487, 0.614, 0.358], ["C", "2i", 0.1763, 0.3065, 0.9125], ["C", "2i", 0.1827, 0.0814, 0.851], ["C", "2i", 0.2216, 0.5964, 0.2553], ["C", "2i", 0.2307, 0.5012, 0.4602], ["C", "2i", 0.3276, 0.9323, 0.8375], ["C", "2i", 0.3797, 0.4621, 0.2579], ["C", "2i", 0.3853, 0.3671, 0.4628], ["C", "2i", 0.4586, 0.3497, 0.3599], ["C", "2i", 0.4708, 0.2432, 0.5744], ["H", "2i", 0.0042, 0.1881, 0.3932], ["H", "2i", 0.0429, 0.7029, 0.3587], ["H", "2i", 0.0702, 0.3308, 0.3378], ["H", "2i", 0.0706, 0.6002, 0.0385], ["H", "2i", 0.1158, 0.6801, 0.7141], ["H", "2i", 0.1472, 0.2465, 0.1781], ["H", "2i", 0.1801, 0.5166, 0.5282], ["H", "2i", 0.2406, 0.7268, 0.0938], ["H", "2i", 0.2591, 0.1092, 0.2858], ["H", "2i", 0.2773, 0.8488, 0.8639], ["H", "2i", 0.3518, 0.9448, 0.7584], ["H", "2i", 0.3874, 0.1677, 0.8542], ["H", "2i", 0.3921, 0.806, 0.4292], ["H", "2i", 0.41, 0.1657, 0.5875], ["H", "2i", 0.433, 0.4477, 0.1901], ["H", "2i", 0.4365, 0.7398, 0.6405], ["H", "2i", 0.4466, 0.9074, 0.8815], ["H", "2i", 0.4486, 0.2911, 0.6357], ["O", "2i", 0.0319, 0.0772, 0.2222], ["O", "2i", 0.2926, 0.9442, 0.148], ["N", "2i", 0.0138, 0.6593, 0.0807], ["N", "2i", 0.2687, 0.1834, 0.8701], ["S", "2i", 0.302, 0.4023, 0.956]]}}, "values": {"formation_energy_eV_per_atom": -0.175, "energy_above_hull_meV_per_atom": 153, "cohesive_energy_eV_per_atom": 4.81, "band_gap_eV": 2.97, "gap_is_direct": false, "least_direct_gap_eV": 3.06, "density_g_per_cm3": 1.36, "volume_Å3_per_atom": 9.36, "magnetic_order": "none", "covalent_groups_of_non_metals_per_formula_unit": {"C15H18N2O2S": 1}, "dimensions_of_bonding": 0, "is_polar": false, "nearest_neighbours_Å": {"H–N": 1.02, "C–H": 1.08, "C–O": 1.23, "C–N": 1.33, "C–C": 1.36, "C–S": 1.68}, "neighbours": {"C1, C11 and C15": "3 H at 1.09 to 1.10 Å and 1 C at 1.49 to 1.50 Å", "C2, C9 and C13": "3 C at 1.36 to 1.53 Å", "C3": "2 O at 1.23 and 1.34 Å and 1 C at 1.46 Å", "C4": "2 H at 1.09 Å (108° apart), 1 O at 1.45 Å and 1 C at 1.50 Å (O–C–C 106°)", "C5": "1 H at 1.09 Å, 1 N at 1.47 Å and 2 C at 1.50 and 1.53 Å", "C6, C10, C12 and C14": "1 H at 1.08 to 1.09 Å and 2 C at 1.39 to 1.40 Å (C–C–C 121°)", "C7": "2 N at 1.33 and 1.37 Å (116° apart) and 1 S at 1.68 Å", "C8": "2 C at 1.36 and 1.49 Å and 1 N at 1.38 Å", "H1, H2, H3, H5, H6, H7, H8, H9, H10, H11, H13, H14, H15, H16, H17 and H18": "1 C at 1.08 to 1.10 Å", "H4": "1 N at 1.03 Å, facing 1 S at 2.30 Å (N–H···S 165°)", "H12": "1 N at 1.02 Å, facing 1 O at 1.94 Å (N–H···O 167°)", "O1": "2 C at 1.34 and 1.45 Å (118° apart)", "O2": "1 C at 1.23 Å", "N1 and N2": "1 H at 1.02 to 1.03 Å and 2 C at 1.33 to 1.47 Å (C–N–C 123 to 124°)", "S": "1 C at 1.68 Å"}, "lowest_mixture_of_other_formulas": [{"formula": "C", "share_of_atoms": 0.355}, {"formula": "(NH4)2S", "space_group": "Fm-3m", "share_of_atoms": 0.289, "formation_energy_eV_per_atom": -0.377, "structure_is_from": "OQMD"}, {"formula": "CH4", "space_group": "I-43m", "share_of_atoms": 0.197, "formation_energy_eV_per_atom": -0.258, "structure_is_from": "the Materials Project"}, {"formula": "H2O", "space_group": "R-3", "share_of_atoms": 0.158, "formation_energy_eV_per_atom": -1.067, "structure_is_from": "the Materials Project"}], "energy_above_that_mixture_meV_per_atom": 153}, "measured": ["Measured at 292 K: a = 7.355 Å, b = 9.465 Å, c = 12.207 Å, α = 74.22°, β = 88.67° and γ = 69.84° (Nayak et al., CrystEngComm, 2010; COD 7212098). The relaxed volume is 7.0% smaller. In the measured cell, the relaxed fractional coordinates put every atom but H within 0.22 Å of its measured place, and every H within 0.39 Å. A measured place of H is often rough, above all where it was found with X-rays, which hardly see H and put it too near the atom that it is bonded to."], "notes_on_the_results": {"notes": ["DFT reaches this structure both by itself and after a learned potential has taken the relaxation's first steps. No distortion of lower symmetry was looked for, except any that an order of spins or orbitals brings, so the crystal may be unstable against one.", "Its volume ends 7% smaller than in the measured structure from which it began. The calculation leaves out thermal and zero-point expansion.", "The strongest bonds, judged by their lengths, form separate C₁₅H₁₈O₂N₂S groups, and the shortest contact between those is H–O at 1.94 Å. Between atoms other than H it is O–N at 2.94 Å.", "No moments survive from a start with parallel spins.", "The band gap is indirect, from the zone-boundary point k = (0.5, 0.5, 0) to Γ. The least direct gap lies at a point near k = (0.17, 0.16, 0.06). Here k is in the reciprocal axes of the conventional cell."]}, "run_times": {"relaxation_and_ground_state": ["The learned potential PET-MAD, first guess at the structure, which DFT may not use (76 atoms): 67 s on 4 vCPUs (Intel Xeon).", "r²SCAN+rVV10 single point, 2 runs (76 atoms, 18 k-points, spin-polarised): 29 to 35 s each on 16 vCPUs (Intel Xeon).", "r²SCAN+rVV10 relaxation, 5 runs (76 atoms): from 17 s (18 k-points, 2 steps) to 71 s (60 k-points, 2 steps) on 16 vCPUs (Intel Xeon), summing to 3.7 min.", "r²SCAN+rVV10 single point with band energies, 2 runs (76 atoms, 18 k-points): 34 s (bands at 44 k-points) and 54 s (bands at 95 k-points) on 16 vCPUs (Intel Xeon).", "Together these used 1.7 vCPU-hours."]}}